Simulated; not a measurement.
{"formula": "Ag2BeSiSe4", "space_group": "I-4", "property": "surface energy and band edges", "of": {"face": "(1 1 0)", "terminations": ["Se, with AgSi at 0.24 Å beneath it as cut", "Se, with AgBe at 0.22 Å beneath it as cut"]}, "method": {"name": "r²SCAN on a slab", "program": "dft"}, "notes": ["The cut breaks 4.7 Ag–Se (2.65 to 2.67 Å), 2.3 Be–Se (2.24 Å) and 2.3 Si–Se (2.29 Å) bonds per nm², for the two new faces together.", "The slab's two sides differ, so its energy and stress are their means, and any pair of numbers is in the order of the terminations.", "The slab is bare and stoichiometric. A learned potential (PET-OMat) chose its cut.", "The remaining notes are on the crystal's structure and ground state.", "r²SCAN puts Cu's and Ag's filled d levels too high, so such a compound's gap is typically 0.6 to 1.1 eV too narrow, and can close."], "caution": "Some of these results are doubtful; see the notes after them.", "structure": {"cell": {"a": 5.907, "c": 10.243}, "sites": [["Ag", "2a", 0, 0, 0], ["Ag", "2c", 0, 0.5, 0.25], ["Be", "2b", 0, 0, 0.5], ["Si", "2d", 0, 0.5, 0.75], ["Se", "8g", 0.1946, 0.2484, 0.6219]], "relaxed_in": "r²SCAN", "starting_structure": "a calculated one from the Alexandria database", "slab": {"atoms": 40, "thickness_A": 20.9, "surface_cell": {"a": 6.61, "b": 6.61, "gamma": 101.6}}}, "values": {"mean_surface_energy_J_per_m2": null, "ionisation_energy_eV": null, "electron_affinity_eV": null}, "ground_state": {"method": "r²SCAN", "program": "dft", "energy_above_hull_meV_per_atom": 17, "magnetic_order": "none"}, "notes_on_the_results": {"notes": ["As cut, the slab has an electric field inside, from a polar cut or from charge that passes between its sides, and it wasn't relaxed. Another termination of this face needn't have one. Such a field tilts a slab's levels, and makes its energy depend on its thickness. So its figures are unreliable, and none is given as a value."], "on_the_method": {"known_error": "None applies, since it gives no value."}}, "run_times": {"this_property": ["The learned potential PET-OMat, first guess at the structure, which DFT may not use (8 atoms): 16 s on 4 vCPUs (AMD EPYC).", "The learned potential PET-OMat, screening and relaxations of candidate slabs, 4 runs (at most 128 atoms): from 64 s (1 face) to 10 min (14 faces) on 16 vCPUs (AMD EPYC), summing to 15 min.", "r²SCAN single point, 24 runs: from 27 s (48 atoms, 6 k-points, cell with vacuum) to 5.7 min (96 atoms, 30 k-points, cell with vacuum) on 16 vCPUs (AMD EPYC), summing to 39 min.", "r²SCAN single point, 7 runs: from 16 s (8 atoms, 96 k-points) to 29 s (16 atoms, 36 k-points) on 4 vCPUs (AMD EPYC), summing to 2.5 min.", "r²SCAN relaxation in a fixed cell, 4 runs (cell with vacuum): from 67 s (48 atoms, 6 k-points, 7 steps) to 2.0 min (80 atoms, 4 k-points, 9 steps) on 16 vCPUs (AMD EPYC), summing to 6.3 min.", "r²SCAN single point with band energies, 2 runs (cell with vacuum): 3.3 min (80 atoms, 6 k-points, bands at 14 k-points) and 4.3 min (64 atoms, 8 k-points, bands at 22 k-points) on 16 vCPUs (AMD EPYC).", "r²SCAN single point with band energies (8 atoms, 4×4×4 k-mesh, bands at 1 k-point): 10 s on 4 vCPUs (AMD EPYC).", "HSE06 single point with band energies (8 atoms, 4×4×4 k-mesh, bands at 2 k-points): 20 s on 16 vCPUs (AMD EPYC).", "HSE06 single point, 2 runs (48 atoms, cell with vacuum): 59 min (4 k-points) and 65 min (6 k-points) on 16 vCPUs (AMD EPYC).", "Together these used 51 vCPU-hours.", "These runs were for 7 cuts of its faces together."]}}